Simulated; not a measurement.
{"material": "amorphous SiO₂/largely crystalline HfO₂ with an oxide layer of 75% Al and 25% Te", "family": "dipole layers between amorphous silica and largely crystalline hafnia", "design": {"dopant": "Al", "codopant": "Te", "share": 25}, "added_cations_1e14_per_cm2": {"Al": 5.44, "Te": 1.81}, "method": "Learned potentials made this structure. NEP89 quenched the two films, and PET-MAD relaxed them, and then, with every mass set to 25 u, melted the middle of the stack at 5000 K, held it at 3200 K for 4.5 ps, cooled it to 1400 K in 9 ps and then to 100 K, and relaxed it. r²SCAN at 500 eV (PAW, Γ point, dipole correction) then relaxed it for up to 12 steps, towards 0.12 eV/Å. Atoms tagged 0 stayed where the potentials put them, and those tagged 2 moved as one body. The undoped stacks' and crystalline oxides' values were calculated beforehand in the DFT code, with the same PAW files. A threshold shift is the vacuum step of a blank, which is the same stack with a layer of HfO₂, less this stack's.", "check_against_measurements": "This method missed its check: for six elements, differences between mean shifts were 0.32 V off, where 0.25 was allowed and predicting no change gives 0.44. That supports a large change's direction, and not its size. The other quantities are unchecked. Measured with Al alone, in other stacks: +40 mV for each 10¹⁴/cm² (Suarez-Segovia et al., IEEE Electron Device Letters), and +0.12 V for 0.56 nm of its oxide (Zheng et al., IEEE Transactions on Electron Devices, 2022). No measured shift was compared for Te.", "limits": "There is no silicon channel, gate metal or fixed charge, and the layer was put at the interface by hand. The potentials have no explicit long-range electrostatics. PET-MAD's energies favour large dipoles more than r²SCAN's do, so it probably exaggerates differences between layers. The slab's free faces can set its gap. The melt's height is fixed by an assumed volume for each oxide, which the added thickness mostly repeats.", "note": "This is one small glass. Its step scatters from glass to glass by 0.6 to 1.2 V, depending on the layer, so only the mean of many is a prediction. A state's shares are as the DFT code divides it among the atoms, and another division would give other shares.", "zero_of_the_shifts": "The blank only adds HfO₂ to HfO₂, which should shift nothing, yet its vacuum step lies 0.26 ± 0.05 V from that of the stack with no layer, for an unknown cause. So the zero of these shifts is unsure by about that much, and those from the blank were mostly more negative than the measured ones. This layer's mean shift is negative from the blank and positive from the stack with no layer, so the calculation doesn't show which way it moves a threshold.", "threshold_shift_of_all_cells_V": {"mean": -0.056, "standard_error": 0.079, "cells": 127, "mean_from_the_stack_with_no_layer": 0.21}, "r2SCAN": {"vacuum_step_hafnia_less_silica_eV": -2.63, "slab_gap_eV": 3.893, "highest_filled_state_shares": {"Si": 0.03, "O": 0.97, "Hf": 0.0, "Al": 0.0, "Te": 0.0}, "lowest_empty_state_shares": {"Si": 0.0, "O": 0.4, "Hf": 0.6, "Al": 0.0, "Te": 0.0}, "threshold_shift_V": 0.847, "largest_force_left_eV_per_angstrom": 0.116, "dopants": {"Al": {"effective_coordination_number": 3.92, "oxygen_bond_angstrom": 1.772, "share_of_its_oxygens_on_Si": 0.6, "share_of_its_oxygens_on_Hf": 0.35}, "Te": {"effective_coordination_number": 3.5, "oxygen_bond_angstrom": 1.942, "share_of_its_oxygens_on_Si": 0.12, "share_of_its_oxygens_on_Hf": 0.62}}, "Si_O_Si_bridges": 41, "oxygens_on_one_Si": 14, "O_O_bonds": 0}, "structure_from_the_learned_potentials": {"cell_angstrom": [10.5, 10.5, 29.0], "elements": "Si Si Si O O Si O Si O O O O O Si O Si O Si O O O Si O O Si O O O O O Si Si Si O Si Si O Si O O O O Si O Si O O O O O Si Si O O O Si Si O O O Si O O Si O O O O O O O O O O Hf O Hf Hf Hf O O Hf O O O O O O Hf Hf O Hf Hf O O Hf Hf O O Hf Hf Hf O O O Hf O Hf O Hf Hf O O O O O Hf O O Hf O O O O O O O O O O Hf O O O O O Hf O O Hf O O O Hf Al Te O O Al O O O O Te Al Al O O Al O Al O O O O", "tags": "011111111000010101011101111100100011001111100111110000000001000010010111211122221121122112212122121221212111221211121122111121211211222121222221111111111111111111111", "positions_angstrom": [[6.223, 4.49, 6.584], [6.043, 4.235, 9.687], [8.435, 2.601, 10.596], [2.35, 4.837, 11.555], [8.89, 7.162, 13.078], [1.354, 5.696, 10.634], [1.082, 4.928, 9.243], [9.504, 7.19, 11.593], [10.458, 5.894, 11.436], [4.187, 0.811, 5.934], [7.568, 8.087, 6.036], [6.368, 3.982, 8.112], [7.666, 4.291, 5.837], [4.906, 5.878, 14.204], [9.73, 7.758, 7.517], [4.111, 2.959, 14.325], [4.166, 2.169, 8.128], [8.894, 2.446, 13.636], [9.373, 4.705, 7.771], [10.181, 3.243, 14.205], [2.576, 0.82, 13.21], [5.316, 1.054, 16.084], [4.89, 8.663, 6.389], [4.408, 10.31, 16.492], [6.177, 9.381, 11.929], [6.351, 5.766, 9.934], [8.389, 7.219, 10.406], [7.014, 10.324, 10.909], [3.679, 10.112, 8.228], [10.27, 10.38, 7.244], [7.467, 0.126, 9.368], [9.988, 9.17, 8.258], [6.169, 7.696, 6.845], [6.127, 0.39, 8.409], [6.84, 7.258, 9.932], [3.89, 4.458, 11.767], [9.416, 6.224, 5.487], [9.2, 7.764, 5.982], [9.634, 3.542, 10.112], [4.62, 5.676, 12.62], [4.824, 9.904, 12.52], [10.455, 8.488, 11.295], [1.352, 8.623, 10.414], [8.571, 9.499, 8.935], [10.389, 3.931, 8.784], [6.026, 7.987, 11.134], [8.354, 1.465, 9.456], [6.998, 3.328, 10.616], [2.022, 7.143, 10.347], [7.077, 9.154, 13.342], [9.216, 4.729, 6.141], [3.746, 9.859, 6.607], [6.428, 7.874, 8.468], [5.076, 3.48, 5.979], [2.205, 9.547, 6.067], [0.645, 10.102, 5.911], [0.906, 2.618, 6.242], [0.977, 9.071, 8.878], [0.717, 1.18, 5.439], [4.556, 4.092, 10.342], [3.995, 2.358, 6.508], [5.842, 6.102, 6.546], [2.51, 2.918, 6.116], [4.596, 0.791, 8.89], [4.291, 0.979, 10.432], [0.59, 2.769, 7.862], [10.373, 3.712, 5.565], [2.247, 9.676, 11.161], [10.183, 8.895, 5.216], [6.552, 6.24, 14.508], [5.067, 1.7, 14.625], [3.908, 3.157, 12.745], [9.763, 4.59, 21.962], [8.706, 4.966, 16.002], [7.825, 9.573, 17.538], [4.557, 8.523, 19.987], [1.014, 0.455, 22.255], [6.263, 8.364, 23.352], [2.759, 3.117, 23.354], [6.263, 9.838, 21.962], [6.517, 0.409, 18.386], [9.75, 1.667, 19.605], [6.263, 1.865, 21.769], [2.063, 1.207, 17.825], [8.477, 8.312, 18.917], [4.511, 1.821, 23.727], [1.013, 1.826, 23.727], [4.435, 0.963, 19.927], [6.46, 1.897, 19.665], [9.763, 3.119, 23.354], [2.764, 9.84, 21.968], [9.826, 7.094, 19.683], [6.26, 3.116, 23.354], [2.421, 6.35, 17.831], [1.013, 7.074, 23.728], [9.766, 8.368, 23.356], [4.67, 9.867, 18.447], [2.763, 1.868, 21.769], [0.652, 3.494, 16.798], [4.513, 0.454, 22.254], [4.511, 5.702, 22.247], [1.275, 4.72, 18.39], [6.266, 7.114, 21.765], [4.444, 6.053, 20.052], [8.009, 1.821, 23.725], [0.989, 9.814, 17.995], [0.596, 8.43, 16.733], [2.529, 2.006, 19.629], [8.014, 7.071, 23.721], [1.012, 5.707, 22.251], [6.114, 7.125, 19.585], [1.009, 4.268, 23.78], [7.969, 5.938, 20.07], [6.366, 5.919, 17.994], [5.06, 4.306, 14.772], [4.511, 4.262, 23.775], [2.019, 7.264, 15.858], [1.164, 5.916, 20.133], [9.769, 1.87, 21.77], [2.764, 8.366, 23.354], [8.889, 0.923, 14.222], [0.919, 5.817, 15.32], [1.019, 0.598, 20.096], [5.726, 3.699, 19.23], [8.011, 4.263, 23.776], [9.896, 5.631, 18.26], [9.765, 9.84, 21.967], [8.073, 0.759, 20.269], [8.099, 8.769, 15.58], [6.262, 4.588, 21.962], [2.792, 7.408, 19.61], [8.892, 2.125, 12.043], [4.514, 7.069, 23.721], [2.762, 7.117, 21.767], [9.774, 7.12, 21.768], [3.052, 3.68, 18.661], [8.012, 5.702, 22.25], [1.094, 0.586, 15.605], [2.76, 4.59, 21.965], [8.013, 0.452, 22.254], [4.515, 9.511, 23.779], [8.012, 9.512, 23.78], [1.015, 9.516, 23.784], [8.026, 4.795, 18.077], [7.701, 7.638, 14.209], [4.922, 4.135, 17.574], [4.886, 2.162, 17.262], [3.887, 6.7, 15.082], [7.18, 4.482, 15.139], [2.857, 2.957, 15.311], [0.841, 8.425, 19.554], [2.038, 8.7, 14.397], [7.575, 3.319, 13.956], [1.156, 10.267, 13.867], [7.706, 10.28, 14.606], [3.491, 0.206, 11.774], [0.737, 3.13, 19.618], [6.103, 8.504, 17.973], [1.691, 2.104, 16.278], [2.865, 8.978, 18.189], [10.346, 4.455, 15.446], [6.712, 3.809, 16.733], [6.859, 0.494, 15.953], [9.587, 0.272, 18.055], [8.281, 2.992, 19.01]]}, "structure_after_r2SCAN": {"cell_angstrom": [10.5, 10.5, 29.0], "elements": "Si Si Si O O Si O Si O O O O O Si O Si O Si O O O Si O O Si O O O O O Si Si Si O Si Si O Si O O O O Si O Si O O O O O Si Si O O O Si Si O O O Si O O Si O O O O O O O O O O Hf O Hf Hf Hf O O Hf O O O O O O Hf Hf O Hf Hf O O Hf Hf O O Hf Hf Hf O O O Hf O Hf O Hf Hf O O O O O Hf O O Hf O O O O O O O O O O Hf O O O O O Hf O O Hf O O O Hf Al Te O O Al O O O O Te Al Al O O Al O Al O O O O", "tags": "011111111000010101011101111100100011001111100111110000000001000010010111211122221121122112212122121221212111221211121122111121211211222121222221111111111111111111111", "positions_angstrom": [[6.223, 4.49, 6.584], [6.092, 4.224, 9.679], [8.448, 2.564, 10.525], [2.392, 4.829, 11.516], [8.958, 7.074, 13.018], [1.408, 5.682, 10.576], [1.115, 4.903, 9.205], [9.563, 7.158, 11.536], [10.519, 5.871, 11.378], [4.187, 0.811, 5.934], [7.568, 8.087, 6.036], [6.368, 3.982, 8.112], [7.666, 4.291, 5.837], [5.012, 5.785, 14.109], [9.73, 7.758, 7.517], [4.215, 2.865, 14.195], [4.166, 2.169, 8.128], [9.008, 2.32, 13.487], [9.373, 4.705, 7.771], [10.312, 3.132, 13.99], [2.641, 0.735, 13.195], [5.43, 0.934, 15.9], [4.89, 8.663, 6.389], [4.523, 10.18, 16.278], [6.232, 9.36, 11.876], [6.482, 5.728, 9.967], [8.463, 7.238, 10.348], [7.034, 10.35, 10.879], [3.679, 10.112, 8.228], [10.27, 10.38, 7.244], [7.477, 0.14, 9.329], [9.988, 9.17, 8.258], [6.169, 7.696, 6.845], [6.127, 0.39, 8.409], [6.904, 7.239, 9.897], [3.925, 4.427, 11.69], [9.416, 6.224, 5.487], [9.2, 7.764, 5.982], [9.625, 3.562, 10.112], [4.688, 5.62, 12.537], [4.875, 9.834, 12.498], [10.521, 8.459, 11.298], [1.392, 8.598, 10.385], [8.571, 9.499, 8.935], [10.389, 3.931, 8.784], [6.089, 7.963, 11.096], [8.358, 1.485, 9.34], [7.003, 3.271, 10.615], [2.073, 7.126, 10.277], [7.167, 9.092, 13.254], [9.216, 4.729, 6.141], [3.746, 9.859, 6.607], [6.428, 7.874, 8.468], [5.076, 3.48, 5.979], [2.205, 9.547, 6.067], [0.645, 10.102, 5.911], [0.906, 2.618, 6.242], [0.977, 9.071, 8.878], [0.717, 1.18, 5.439], [4.58, 4.106, 10.261], [3.995, 2.358, 6.508], [5.842, 6.102, 6.546], [2.51, 2.918, 6.116], [4.596, 0.791, 8.89], [4.314, 0.973, 10.435], [0.59, 2.769, 7.862], [10.373, 3.712, 5.565], [2.295, 9.629, 11.164], [10.183, 8.895, 5.216], [6.648, 6.14, 14.397], [5.185, 1.611, 14.455], [3.941, 3.102, 12.638], [9.86, 4.431, 21.754], [8.814, 4.81, 15.823], [7.923, 9.434, 17.396], [4.635, 8.369, 19.772], [1.111, 0.296, 22.048], [6.36, 8.204, 23.144], [2.856, 2.957, 23.147], [6.36, 9.678, 21.755], [6.6, 0.244, 18.215], [9.844, 1.509, 19.407], [6.359, 1.705, 21.562], [2.207, 1.056, 17.645], [8.526, 8.173, 18.806], [4.608, 1.661, 23.52], [1.11, 1.666, 23.52], [4.527, 0.798, 19.734], [6.555, 1.744, 19.46], [9.859, 2.959, 23.147], [2.861, 9.681, 21.761], [9.92, 6.953, 19.477], [6.356, 2.956, 23.146], [2.515, 6.177, 17.648], [1.11, 6.914, 23.52], [9.863, 8.208, 23.149], [4.751, 9.712, 18.229], [2.86, 1.708, 21.561], [0.728, 3.316, 16.614], [4.609, 0.294, 22.046], [4.607, 5.542, 22.04], [1.359, 4.558, 18.19], [6.363, 6.954, 21.558], [4.547, 5.894, 19.844], [8.105, 1.661, 23.518], [1.098, 9.674, 17.763], [0.644, 8.249, 16.57], [2.629, 1.858, 19.438], [8.11, 6.911, 23.513], [1.109, 5.547, 22.044], [6.222, 6.978, 19.372], [1.106, 4.108, 23.573], [8.073, 5.767, 19.878], [6.487, 5.78, 17.8], [5.184, 4.199, 14.628], [4.608, 4.102, 23.568], [2.109, 7.125, 15.708], [1.258, 5.757, 19.934], [9.866, 1.71, 21.563], [2.86, 8.206, 23.147], [9.048, 0.822, 14.129], [1.042, 5.65, 15.182], [1.119, 0.447, 19.896], [5.837, 3.563, 19.055], [8.108, 4.103, 23.569], [9.994, 5.492, 18.062], [9.862, 9.68, 21.76], [8.169, 0.602, 20.066], [8.22, 8.662, 15.461], [6.359, 4.428, 21.755], [2.882, 7.25, 19.398], [8.945, 1.958, 11.91], [4.611, 6.909, 23.513], [2.858, 6.958, 21.56], [9.87, 6.96, 21.561], [3.15, 3.533, 18.48], [8.108, 5.543, 22.042], [1.184, 0.401, 15.499], [2.856, 4.43, 21.758], [8.109, 0.292, 22.047], [4.612, 9.351, 23.572], [8.108, 9.352, 23.572], [1.112, 9.356, 23.577], [8.132, 4.634, 17.885], [7.757, 7.556, 14.106], [5.019, 3.983, 17.412], [5.017, 2.015, 17.111], [4.007, 6.583, 15.019], [7.269, 4.352, 14.976], [2.997, 2.842, 15.228], [0.942, 8.273, 19.341], [2.15, 8.571, 14.256], [7.686, 3.181, 13.817], [1.242, 10.117, 13.741], [7.859, 10.184, 14.49], [3.556, 0.152, 11.756], [0.836, 2.977, 19.422], [6.194, 8.356, 17.77], [1.799, 1.944, 16.11], [2.962, 8.787, 17.934], [10.45, 4.303, 15.261], [6.807, 3.664, 16.566], [6.976, 0.393, 15.804], [9.693, 0.103, 17.881], [8.377, 2.814, 18.787]]}, "run_times": ["melt and quench of 2 cells with the learned potential PET-MAD, 64 runs (165 atoms): 1,908 to 4,987 s each on 4 vCPUs (AMD EPYC, Intel Xeon).", "r²SCAN relaxation, 128 runs (165 atoms): 108 to 736 s each on 16 vCPUs (AMD EPYC, Intel Xeon).", "HSE06 single point, 4 runs (165 atoms): 373 to 729 s each on 16 vCPUs (AMD EPYC, Intel Xeon)."]}